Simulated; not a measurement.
{"formula": "LaSF", "space_group": "P4/nmm", "property": "surface energy and band edges", "of": {"face": "(1 0 0)", "termination": "LaSF, with LaSF at 2.03 Å beneath it as cut"}, "method": {"name": "r²SCAN on a slab, with HSE06 for the band edges that are marked so", "program": "dft", "known_error": "In our tests on ten faces, ionisation energies were on average 0.4 eV off in HSE06 and 0.8 in r²SCAN, and up to 1.1 and 1.7 too low (MgO), and seven faces' affinities 0.3 and 0.4 eV off on average, and up to 0.9 and 1.2; the surface energy is untested."}, "notes": ["The cut breaks 14.1 La–S (2.98 Å) and 7.1 La–F (2.58 Å) bonds per nm², for the two new faces together.", "The slab is bare and stoichiometric. A learned potential (PET-OMat) chose its cut and starting positions, from which r²SCAN relaxed it, with its middle held. A reconstruction may have been missed.", "The remaining notes are on the crystal's structure and ground state.", "The gap in r²SCAN is typically 20 to 30% too narrow, by our tests."], "caution": "Some of these results are doubtful; see the notes after them.", "structure": {"origin_choice": 2, "cell": {"a": 4.055, "c": 6.972}, "sites": [["La", "2c", 0.25, 0.25, 0.2299], ["S", "2c", 0.25, 0.25, 0.6517], ["F", "2a", 0.75, 0.25, 0]], "relaxed_in": "r²SCAN", "starting_structure": "a measured one from the Crystallography Open Database", "slab": {"atoms": 36, "thickness_A": 24.3, "surface_cell": {"a": 4.05, "b": 6.97, "gamma": 90.0}}}, "values": {"surface_energy_J_per_m2": 0.86, "ionisation_energy_eV": 5.68, "electron_affinity_eV": 3.81, "ionisation_energy_hse06_eV": 6.09, "electron_affinity_hse06_eV": 3.68, "gap_at_face_eV": 1.87, "tensile_surface_stress_averaged_over_directions_N_per_m": 0.3, "outer_atoms_move_out_from_slab_middle_A": {"La": -0.07, "S": -0.04, "F": 0.95}}, "ground_state": {"method": "r²SCAN", "program": "dft", "energy_above_hull_meV_per_atom": 0, "magnetic_order": "none"}, "notes_on_the_results": {"notes": ["Relaxing moves F atoms by up to 1.7 Å, so the values are of a face that has rearranged, and may no longer end as it was cut.", "Another cut of this face gives 0.94 J/m².", "The remaining notes are on the crystal's structure and ground state.", "Learned potentials relaxed some other structures of this formula and put them higher, and DFT didn't calculate them, so one may still be lower."]}, "run_times": {"this_property": ["The learned potential PET-OMat, first guess at the structure, which DFT may not use (6 atoms): 8 s on 4 vCPUs (AMD EPYC).", "The learned potential PET-OMat, screening and relaxations of candidate slabs, 3 runs (at most 128 atoms): from 26 s (1 face) to 2.1 min (12 faces) on 16 vCPUs, summing to 3.2 min.", "r²SCAN relaxation in a fixed cell, 2 runs (16 k-points, cell with vacuum): 13 s (18 atoms, 2 steps) and 16 s (12 atoms, 4 steps) on 4 vCPUs (AMD EPYC).", "r²SCAN relaxation in a fixed cell, 6 runs (cell with vacuum): from 12 s (24 atoms, 12 k-points, 4 steps) to 3.3 min (72 atoms, 8 k-points, 6 steps) on 16 vCPUs, summing to 5.3 min.", "r²SCAN single point, 11 runs: from 5 s (6 atoms, 90 k-points) to 37 s (48 atoms, 3 k-points, cell with vacuum) on 4 vCPUs (AMD EPYC), summing to 2.9 min.", "r²SCAN single point, 5 runs (cell with vacuum): from 13 s (36 atoms, 15 k-points) to 80 s (72 atoms, 10 k-points) on 16 vCPUs (AMD EPYC), summing to 2.5 min.", "r²SCAN single point with band energies, 4 runs (cell with vacuum): from 11 s (18 atoms, 25 k-points, bands at 23 k-points) to 2.5 min (72 atoms, 10 k-points, bands at 21 k-points) on 16 vCPUs (AMD EPYC), summing to 3.9 min.", "r²SCAN single point with band energies, 2 runs (6 atoms, bands at 1 k-point): 5 s (75 k-points) and 7 s (72 k-points) on 4 vCPUs (AMD EPYC).", "HSE06 single point (6 atoms, 72 k-points): 10 s on 16 vCPUs (AMD EPYC).", "HSE06 single point, 4 runs (cell with vacuum): from 49 s (12 atoms, 9 k-points) to 16 min (48 atoms, 3 k-points) on 16 vCPUs (AMD EPYC), summing to 32 min.", "Together these used 13 vCPU-hours.", "These runs were for 4 cuts of its faces together."]}}